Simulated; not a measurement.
{"formula": "NaLaTe2O6", "space_group": "C2/c", "property": "electric field gradients and quadrupole couplings", "method": {"name": "r²SCAN", "program": "dft", "known_error": "In our tests on 74 crystals, 83 quadrupole couplings of various elements lay typically 10% from the measured ones, and within 25% four times in five, though small ones can be far off."}, "notes": ["The gradients are for atoms at rest. Vzz is the tensor's principal value of largest size. A coupling is the size of eQVzz/h, for the isotope's tabulated quadrupole moment Q (Stone, IAEA, INDC(NDS)-0833, 2021). A site's number counts its element's sites in the structure's order.", "Spin–orbit coupling is left out, which can move the gradients at and beside Te. In our tests it moved some heavy elements' by next to nothing, and Bi's in Bi₂Se₃ by over half.", "The remaining notes are on the crystal's structure and ground state.", "The gap in r²SCAN is typically 20 to 30% too narrow, by our tests."], "structure": {"cell": {"a": 11.322, "b": 8.611, "c": 7.443, "beta": 123.88}, "sites": [["Na", "4e", 0, 0.2174, 0.25], ["La", "4e", 0, 0.8193, 0.25], ["Te", "8f", 0.1915, 0.4849, 0.2281], ["O", "8f", 0.0885, 0.3368, 0.5712], ["O", "8f", 0.1222, 0.0566, 0.1526], ["O", "8f", 0.1927, 0.3892, 0.9875]], "relaxed_in": "r²SCAN", "starting_structure": "a calculated one from the Alexandria database"}, "values": {"sites": {"Na": {"Vzz_1e21_V_per_m2": -1.38, "asymmetry": 0.15, "Vzz_axis": "along c", "isotope": "23Na", "quadrupole_coupling_size_MHz": 3.48, "highest_NQR_line_MHz": 1.75}, "La": {"Vzz_1e21_V_per_m2": -7.43, "asymmetry": 0.4, "isotope": "139La", "quadrupole_coupling_size_MHz": 37.0, "highest_NQR_line_MHz": 7.81}, "Te": {"Vzz_1e21_V_per_m2": -50.0, "asymmetry": 0.26}, "O1": {"Vzz_1e21_V_per_m2": 11.0, "asymmetry": 0.15, "isotope": "17O", "quadrupole_coupling_size_MHz": 6.82, "highest_NQR_line_MHz": 2.04}, "O2": {"Vzz_1e21_V_per_m2": 10.3, "asymmetry": 0.06, "isotope": "17O", "quadrupole_coupling_size_MHz": 6.39, "highest_NQR_line_MHz": 1.92}, "O3": {"Vzz_1e21_V_per_m2": 7.24, "asymmetry": 0.12, "isotope": "17O", "quadrupole_coupling_size_MHz": 4.48, "highest_NQR_line_MHz": 1.34}}}, "ground_state": {"method": "r²SCAN", "program": "dft", "energy_above_hull_meV_per_atom": 29, "magnetic_order": "none"}, "run_times": {"this_property": ["r²SCAN single point with electric field gradients (20 atoms, 120 k-points): 12 s on 16 vCPUs (Intel Xeon)."]}}